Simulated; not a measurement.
{"formula": "LaZnGa", "space_group": "P6_3/mmc", "property": "vacancy", "of": {"defect": "Ga vacancy", "charge": 0}, "method": {"name": "r²SCAN supercell, relaxed in a fixed cell", "program": "dft", "known_error": "In 25 pure metals the vacancy's energy was 0.3 eV from the measured one on average and up to 1.1 eV off; no alloy or metallic compound was checked, and of magnetic compounds only two oxides, whose O vacancies were 0.3 and 0.9 eV too high."}, "notes": ["It is in a supercell of 48 atoms that repeats every 11.2 Å.", "Its cell was run without spin, so no moment was looked for.", "In the compound the chemical potential of Ga is at most its element's, and wherever it is lower, the vacancy costs less by as much.", "The remaining notes are on the crystal's structure and ground state.", "A real form can lie above another if it is made at high pressure or temperature. DFT can also misrank two forms, as r²SCAN puts rutile above anatase, and hcp Co above bcc."], "caution": "Some of these results are doubtful; see the notes after them.", "structure": {"cell": {"a": 4.493, "c": 8.049}, "sites": [["La", "2a", 0, 0, 0], ["Zn", "2c", "1/3", "2/3", 0.25], ["Ga", "2d", "1/3", "2/3", 0.75]], "relaxed_in": "r²SCAN", "starting_structure": "a calculated one from the Materials Project"}, "values": {"formation_energy_with_its_atom_put_in_its_element_eV": 2.21, "the_same_with_no_atom_moved_eV": 2.32, "element_as": "α-Ga (space group Cmce)", "change_of_net_moment_muB": null}, "ground_state": {"method": "r²SCAN", "program": "dft", "energy_above_hull_meV_per_atom": 24, "magnetic_order": "none"}, "notes_on_the_results": {"notes": ["Another defect let the crystal relax to a form that is 20 meV per atom lower, so the crystal is unstable at 0 K, and these numbers are for the undistorted form.", "Relaxing moves the nearest atoms: 3 Zn by 0.08 Å outwards.", "A learned potential (PET-OMat) finds the crystal itself ready to distort, which may be its own error, so DFT started from the undistorted crystal. Other minima weren't looked for, and one may be lower.", "The remaining notes are on the crystal's structure and ground state.", "The crystal lies 24 meV per atom above another structure of this formula, one built by analogy with a form of ErZnGa, in space group P6_3mc."]}, "run_times": {"this_property": ["The learned potential PET-OMat, relaxations of a supercell with a vacancy (47 atoms, 1 defect position): 43 s on 16 vCPUs (AMD EPYC).", "r²SCAN relaxation in a fixed cell, 2 runs (16 k-points): 37 s (47 atoms, 5 steps) and 40 s (48 atoms, 4 steps) on 16 vCPUs (AMD EPYC).", "r²SCAN single point, 2 runs (6 atoms): 7 s (128 k-points) and 21 s (1,024 k-points) on 4 vCPUs (AMD EPYC).", "r²SCAN single point, 2 runs (47 atoms): 25 s (16 k-points) and 1.7 min (128 k-points) on 16 vCPUs (AMD EPYC).", "Together these used 67 vCPU-minutes.", "Its runs, timed or not, include those on the perfect crystal, but not any shared ones behind its element's energy."]}}